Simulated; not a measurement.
{"formula": "TiOBr", "space_group": "Pmmn", "property": "relaxed structure and ground state", "method": {"name": "r²SCAN+D4", "program": "dft", "in_general": "The crystal is relaxed with density functional theory in a plane-wave PAW code, using r²SCAN+D4, with spin. That is r²SCAN, a meta-GGA functional, with the D4 correction for dispersion forces. DFT starts from a learned potential's guess (PET-MAD or PET-OMat) where that lies near the starting structure, and from the starting structure too where the guess goes far. A few collinear magnetic orders are tried wherever a moment survives, and the relaxation keeps the starting symmetry unless such an order lowers it. All this is at 0 K, for perfectly ordered crystals, without zero-point energy, spin–orbit coupling or a Hubbard U. D4 adds an attraction between pairs of atoms, whose strength goes by their elements, their numbers of neighbours and their estimated charges, and a term for triples. For many elements the pairs' strength can change abruptly with the number of neighbours, which put steps of up to 40 meV per atom in the energies of their measured crystals as we scaled the cells. Such steps turned up with Be, Na, Mg, K, Ca, Cr, Mn, Fe, Co, Ni, Rb, Sr, Tc, Ru, Pd, In, Sn, Cs, Ba, Eu, Re, Os, Tl and Pb, though seldom with some of them. Smaller ones, of up to about 7 meV per atom, also turned up with some of the other elements, most often Mo and W."}, "caution": "Some of these results are doubtful; see the notes after them.", "values": {"volume_Å3_per_atom": 18.87, "density_g_per_cm3": 4.22, "formation_energy_eV_per_atom": -2.425, "band_gap_eV": 0.29, "least_direct_gap_eV": 0.36, "magnetic_order": "antiferromagnetic", "net_spin_moment_μB_per_formula_unit": 0.0, "largest_atomic_spin_moment_μB": 0.66}, "structure": {"origin_choice": 2, "cell": {"a": 3.493, "b": 3.766, "c": 8.61}, "sites": [["Ti", "2a", 0.25, 0.25, 0.1095], ["O", "2b", 0.25, 0.75, 0.0506], ["Br", "2b", 0.25, 0.75, 0.675]], "relaxed_in": "r²SCAN+D4", "starting_structure": "a measured one from the Crystallography Open Database", "before_relaxation": {"space_group": "Pmmn", "origin_choice": 2, "cell": {"a": 3.487, "b": 3.787, "c": 8.529}, "sites": [["Ti", "2a", 0.25, 0.25, 0.1108], ["O", "2b", 0.25, 0.75, 0.055], ["Br", "2b", 0.25, 0.75, 0.672]]}}, "measured": ["Measured at an unlisted temperature: a = 3.487 Å, b = 3.787 Å and c = 8.529 Å (Zeitschrift für anorganische und allgemeine Chemie 387, 137, 1972; COD 1523160). The relaxed volume is 0.6% larger. In the measured cell, the relaxed fractional coordinates put every atom within 0.04 Å of its measured place."], "notes_on_the_results": {"notes": ["Relaxed TiOBr: space group Pmmn, 6 atoms in the primitive cell, 18.87 Å³ per atom, 4.22 g/cm³", "Neighbours: Ti has 4 O (2 at 1.95 and 2 at 2.22 Å, the nearest two 150° apart) and 2 Br at 2.55 Å [TiO₄Br₂ octahedron, uneven bonds, angles 81 to 103°]. O has 4 Ti (2 at 1.95 and 2 at 2.22 Å, the nearest two 150° apart). Br has 2 Ti at 2.55 Å (87° apart). The shortest Ti–Ti distance is 3.19 Å.", "The strongest bonds, judged by their lengths, form layers, and the shortest contact between those is Br–Br at 3.96 Å.", "DFT ends in this structure from the starting structure. From a learned potential's guess it ends in another form, which isn't clearly lower.", "Formation energy: −2.425 eV per atom, from ω-Ti (space group P6/mmm; r²SCAN+D4 puts this form 18 meV per atom lower than hcp Ti), O₂ molecules and solid Br₂ (space group Cmce).", "Magnetism: antiferromagnetic, with no net moment. Spins are opposed in half of the Ti–Ti pairs at 3.19 Å and in all at 3.49 Å. The spins form alternating (102) layers, 2.7 Å apart. The pairs that O bridges at over 140° are Ti–O–Ti at 3.77 Å (150°), all parallel. The moments within atomic spheres, whose radii are about 0.4 of each atom's shortest bond and so grow with it, are Ti ±0.66 μB.", "This is the lowest state found from ten collinear starts. On the structure relaxed from parallel spins, rougher runs with fewer k-points give the states these energies in meV per Ti, by the share of Ti–Ti pairs that are opposed: this order (half at 3.17 Å, all at 3.55 Å, none at 3.77 Å and half at 7.17 Å), −4.6; half at 3.17 Å, all at 3.55 Å, half at 3.77 Å and half at 7.17 Å, −4.1; half at 3.17 Å, all at 3.55 Å, all at 3.77 Å and half at 7.17 Å, −3.3; 1/4 at 3.17 Å, half at 3.55 Å, half at 3.77 Å and 3/4 at 7.17 Å, −1.7; parallel, 0. With each relaxed and with the full k-points, this state lies 12.8 meV per Ti below parallel spins. The list leaves out further states, from +0.2 up.", "Band gap (r²SCAN+D4): 0.29 eV, indirect. The least direct gap is 0.36 eV. That is in the zone of the magnetic cell, which is twice as large as the crystal's primitive cell and folds its bands."]}, "run_times": {"this_calculation": ["r²SCAN+D4 single point, 29 runs: from 4 s (6 atoms, 168 k-points, light settings) to 21 s (6 atoms, 168 k-points, spin-polarised, light settings) on 4 vCPUs (AMD EPYC), summing to 4.2 min.", "r²SCAN+D4 single point, 3 runs (24 atoms, spin-polarised, light settings): from 8 s (54 k-points) to 12 s (48 k-points) on 16 vCPUs, summing to 31 s.", "r²SCAN+D4 relaxation, 3 runs (6 atoms): from 11 s (144 k-points, spin-polarised, 6 steps) to 13 s (336 k-points, 8 steps) on 4 vCPUs (AMD EPYC), summing to 36 s.", "r²SCAN+D4 relaxation, 13 runs: from 7 s (6 atoms, 336 k-points, spin-polarised, 6 steps) to 69 s (12 atoms, 168 k-points, spin-polarised, 8 steps) on 16 vCPUs, summing to 5.5 min.", "r²SCAN+D4 single point with band energies, 3 runs (12 atoms, 400 k-points, spin-polarised): from 18 s (bands at 15 k-points) to 70 s (bands at 181 k-points) on 16 vCPUs, summing to 1.8 min.", "Together these used 2.4 vCPU-hours."]}}